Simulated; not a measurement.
{"formula": "HfFe2", "space_group": "Fd-3m", "property": "surface energy and work function", "of": {"face": "(1 1 0)", "terminations": ["Fe, with HfFe at 1.24 Å beneath it as cut", "HfFe, with Fe at 1.24 Å beneath it as cut"]}, "method": {"name": "r²SCAN on a slab", "program": "dft", "known_error": "In our r²SCAN tests on four faces of Fe and Ni, work functions were 0.25 to 1.0 eV too low, and Fe's mean surface energy matched measurement; other magnets' are untested."}, "notes": ["Those differ slightly, which adds to the error of any difference between the runs, and can by itself fail a check.", "The slab was started in the crystal's magnetic order, and no other was tried at the face.", "The surface stress is rough: in our test on one face of a metal, it went from 0.8 to 1.9 N/m with the mesh and the thickness.", "The moments are sizes, for each element's outermost atoms, however deep those lie. Each is within a sphere whose radius is about 0.4 of its atom's shortest bond, so a change in that bond at the face changes the value by that alone.", "The cut breaks 40.1 Hf–Fe (2.91 Å), 17.2 Fe–Fe (2.49 Å) and 5.7 Hf–Hf (3.04 Å) bonds per nm², for the two new faces together.", "The slab's two sides differ, so its energy and stress are their means, and any pair of numbers is in the order of the terminations.", "The slab is bare and stoichiometric. A learned potential (PET-OMat) chose its cut and starting positions, from which r²SCAN relaxed it, with its middle held. A reconstruction may have been missed, and no other thickness was tried.", "The values leave out spin–orbit coupling.", "The remaining notes are on the crystal's structure and ground state.", "r²SCAN can give a metal moments that are too large, or that the real one lacks, and can choose the wrong order."], "structure": {"origin_choice": 2, "cell": {"a": 7.031}, "sites": [["Hf", "8a", 0.125, 0.125, 0.125], ["Fe", "16d", 0.5, 0.5, 0.5]], "relaxed_in": "r²SCAN", "starting_structure": "a calculated one from the Materials Project", "slab": {"atoms": 30, "thickness_A": 12.4, "surface_cell": {"a": 4.97, "b": 7.03, "gamma": 90.0}}}, "values": {"mean_surface_energy_J_per_m2": 2.71, "work_function_eV": [3.97, 3.85], "mean_tensile_surface_stress_averaged_over_directions_N_per_m": 1.5, "outer_atoms_move_out_from_slab_middle_A": [{"Fe": -0.11}, {"Hf": -0.08, "Fe": -0.14}], "moment_within_spheres_of_topmost_atoms_μB": [{"Fe": 2.87, "Hf": 0.53}, {"Fe": 2.73, "Hf": 0.62}], "their_moment_within_spheres_in_the_crystal_μB": [{"Fe": 2.46, "Hf": 0.57}, {"Fe": 2.46, "Hf": 0.57}]}, "ground_state": {"method": "r²SCAN", "program": "dft", "energy_above_hull_meV_per_atom": 0, "magnetic_order": "ferrimagnetic"}, "notes_on_the_results": {"notes": ["Another cut of this face gives 2.7 J/m², as the mean of its two sides.", "Another cut of this face gives 2.72 J/m²."]}, "run_times": {"this_property": ["The learned potential PET-OMat, first guess at the structure, which DFT may not use (6 atoms): 7 s on 4 vCPUs (Intel Xeon).", "The learned potential PET-OMat, screening and relaxations of candidate slabs, 4 runs (at most 96 atoms): from 31 s (1 face) to 1.9 min (7 faces) on 16 vCPUs, summing to 4.5 min.", "r²SCAN relaxation in a fixed cell, 6 runs (spin-polarised, cell with vacuum): from 45 s (18 atoms, 64 k-points, 4 steps) to 4.6 min (36 atoms, 40 k-points, 5 steps) on 16 vCPUs (AMD EPYC), summing to 16 min.", "r²SCAN single point, 10 runs (spin-polarised): from 59 s (18 atoms, 121 k-points, cell with vacuum) to 12 min (60 atoms, 44 k-points, cell with vacuum) on 16 vCPUs, summing to 37 min.", "r²SCAN single point, 3 runs (6 atoms, spin-polarised): from 2.1 min (2,299 k-points) to 3.7 min (2,376 k-points) on 4 vCPUs (AMD EPYC), summing to 8.0 min.", "r²SCAN relaxation in a fixed cell (60 atoms, 24 k-points, spin-polarised, cell with vacuum, 7 steps): 1.9 h on 16 vCPUs (AMD EPYC).", "Together these used 47 vCPU-hours.", "These runs were for 7 cuts of its faces together."]}}